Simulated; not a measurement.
{"formula": "C32H22As2N4O2", "space_group": "P-1", "property": "effective masses", "method": {"name": "r²SCAN+rVV10 without spin–orbit coupling or phonons, as the bare bands' conductivity masses, averaged over each edge's carriers at 300 K", "program": "The DFT code and BoltzTraP2 26.3.1"}, "notes": ["A carrier's mass is the harmonic mean over directions.", "The distance to the next band is the least at one k-point, among the states within 0.1 eV of the edge.", "A density-of-states mass gives the effective density of states at 300 K, and can lie under the conductivity mass where a band isn't parabolic.", "Values are capped at 50 mₑ. A heavier mass is only rough, and the interpolation's noise can make it far too light.", "Coordinates of k are in the reciprocal axes of the conventional cell.", "The remaining notes are on the crystal's structure and ground state.", "In a crystal of molecules, the gap in r²SCAN+rVV10 was typically 35 to 45% narrower than by G₀W₀ in our tests."], "caution": "Some of these results are doubtful; see the notes after them.", "structure": {"cell": {"a": 8.23, "b": 8.873, "c": 9.774, "alpha": 70.56, "beta": 72.34, "gamma": 73.68}, "sites": [["C", "2i", 0.0295, 0.3292, 0.1511], ["C", "2i", 0.0988, 0.2741, 0.2756], ["C", "2i", 0.1072, 0.0743, 0.1144], ["C", "2i", 0.1693, 0.1083, 0.3238], ["C", "2i", 0.1749, 0.0056, 0.2409], ["C", "2i", 0.1977, 0.1841, 0.5317], ["C", "2i", 0.2232, 0.0589, 0.4656], ["C", "2i", 0.2345, 0.1475, 0.6698], ["C", "2i", 0.2745, 0.6162, 0.1438], ["C", "2i", 0.2902, 0.5132, 0.284], ["C", "2i", 0.2884, 0.9007, 0.5414], ["C", "2i", 0.3229, 0.8768, 0.6787], ["C", "2i", 0.4038, 0.7051, 0.0593], ["C", "2i", 0.4335, 0.4964, 0.3391], ["C", "2i", 0.4348, 0.4194, 0.7481], ["C", "2i", 0.4512, 0.3136, 0.8873], ["H", "2i", 0.0336, 0.5438, 0.8847], ["H", "2i", 0.113, -0.0016, 0.0451], ["H", "2i", 0.1618, 0.6324, 0.1006], ["H", "2i", 0.2098, 0.2421, 0.7248], ["H", "2i", 0.229, 0.8759, 0.272], ["H", "2i", 0.3088, 0.7976, 0.4976], ["H", "2i", 0.3207, 0.4375, 0.7064], ["H", "2i", 0.3718, 0.7544, 0.7416], ["H", "2i", 0.3515, 0.2439, 0.9536], ["H", "2i", 0.3891, 0.7922, 0.9532], ["H", "2i", 0.442, 0.4176, 0.4496], ["As", "2i", 0.1105, 0.3947, 0.4072], ["O", "2i", 0.1005, 0.4983, 0.5714], ["N", "2i", 0.0335, 0.232, 0.0701], ["N", "2i", 0.2969, -0.0046, 0.7431]], "relaxed_in": "r²SCAN+rVV10", "starting_structure": "a measured one from the Crystallography Open Database"}, "values": {"electron_mass_mₑ": 13, "electron_masses_by_direction_mₑ": {"along a": 4.7, "at 14° from [1−1−1]": "over 50", "at 15° from [01−1]": "over 50"}, "electron_density_of_states_mass_mₑ": 11, "effective_density_of_conduction_states_at_300_K_per_cm3": 8.7e+20, "conduction_bottom_at": "Γ", "distance_to_the_next_conduction_band_eV": 0.12, "hole_mass_mₑ": 18, "hole_masses_by_direction_mₑ": {"at 3° from b": 8.0, "at 18° from c": 31, "at 7° from the normal to the bc plane": "over 50"}, "hole_density_of_states_mass_mₑ": 11, "effective_density_of_valence_states_at_300_K_per_cm3": 9.7e+20, "valence_top_at": "near k = (0, 0.07, −0.25)", "distance_to_the_next_valence_band_eV": 0.13}, "ground_state": {"method": "r²SCAN+rVV10", "program": "dft", "energy_above_hull_meV_per_atom": 271, "magnetic_order": "none"}, "notes_on_the_results": {"notes": ["The conduction band comes within 0.02 eV of its bottom at a point near k = (0, 0.07, −0.25) too.", "Electrons, whose edge lies at Γ: 4.68 mₑ along a, 71 at 14° from [1−1−1] and 120 at 15° from [01−1], with a harmonic mean of 12.7. Their band comes within 0.02 eV of that edge at a point near k = (0, 0.07, −0.25), where the gap counts as direct. Their density-of-states mass, with all bands and valleys, is 10.6 mₑ. At the edge's own wavevector, the next band lies 0.33 eV higher. Among the states within 0.1 eV of the edge, that vertical distance falls to about 0.12 eV.", "Holes, whose edge lies at a point near k = (0, 0.07, −0.25): 7.99 mₑ at 3° from b, 30.6 at 18° from c and 140 at 7° from the normal to the bc plane, with a harmonic mean of 18.2. Their density-of-states mass, with all bands and valleys, is 11.5 mₑ. At the edge's own wavevector, the next band lies 0.32 eV lower. Among the states within 0.1 eV of the edge, that vertical distance falls to about 0.13 eV.", "HSE06 puts the valence top at zone-boundary point k = (0, 0, 0.5), so the holes' masses may differ from these.", "The remaining notes are on the crystal's structure and ground state.", "Its volume ends 5% smaller than in the measured structure from which it began. The calculation leaves out thermal and zero-point expansion."], "on_the_method": {"known_error": "We have no test on crystals of molecules or on bands as narrow as its electrons' and holes', whose masses depend strongly on the functional, and whose real carriers often hop as small polarons."}}, "run_times": {"this_property": ["r²SCAN+rVV10 single point with band energies, 5 runs (62 atoms, 3×3×3 k-mesh): from 23 s (bands at 2 k-points) to 93 s (bands at 320 k-points) on 16 vCPUs, summing to 4.2 min.", "BoltzTraP2, band interpolation and Boltzmann transport (62 atoms, 7 bands, 261 irreducible k-points): 4 s on 4 vCPUs (AMD EPYC).", "Together these used 67 vCPU-minutes."]}}